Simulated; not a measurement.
{"formula": "LiCl", "space_group": "Fm-3m", "property": "sound speeds, the Debye temperature, and rough estimates of the thermal conductivity", "method": {"name": "Christoffel's equation for sound, starting from the crystal as relaxed in optB88-vdW", "program": "VASP 6.6.1", "run_in": "optB88-vdW", "by_quantity": ["Debye temperature, longitudinal speed of sound, transverse speed of sound: optB88-vdW, from the elastic constants"], "in_general": "The elastic constants, from strained cells in the ground state's own method, give the speeds and the Debye temperature. Cahill's model gives the conductivity of a glass, and Slack's formula a rough one for the crystal, with no scattering calculated and the anharmonicity guessed from Poisson's ratio. In our test on 51 measured crystals, with r²SCAN's elastic constants, Slack's was typically off by a factor of 2.6, either way. The ground state's own program gives the stresses. Our own scripts fit the elastic constants to them, and apply the published formulas."}, "structure": {"cell": {"a": 5.105}, "sites": [["Li", "4a", 0, 0, 0], ["Cl", "4b", 0.5, 0.5, 0.5]], "relaxed_in": "optB88-vdW", "starting_structure": "a measured one from the Crystallography Open Database"}, "values": {"longitudinal_sound_speed_of_a_polycrystal_in_km/s": 5.61, "shear_sound_speed_of_a_polycrystal_in_km/s": 3.34, "Debye_mean_of_the_sound_speeds_in_km/s": 3.69, "highest_sound_speed_in_any_direction_in_km/s": 5.78, "lowest_sound_speed_in_any_direction_in_km/s": 3.05, "acoustic_impedance_of_a_polycrystal_in_MRayl": 11.9, "Debye_temperature_from_the_elastic_constants_in_K": 431, "least_lattice_thermal_conductivity_at_300_K_by_Cahill's_model_in_W/(m_K)": 0.93, "lattice_thermal_conductivity_at_300_K_by_Slack's_formula_in_W/(m_K)": 15.2}, "notes_on_the_results": {"notes": ["Sound, from the elastic constants by VASP's optB88-vdW: in a polycrystal 5.61 km/s lengthwise and 3.34 in shear, from a bulk modulus of 35.2 GPa, a shear modulus of 23.6 GPa and a density of 2.12 g/cm³. Its acoustic impedance is 11.9 MRayl.", "The three waves' speeds in km/s are 5.39, 3.55 and 3.55 along a. Over all directions they range from 3.05 to 5.78.", "Debye temperature: 431 K, from a mean speed of 3.69 km/s, which is over the single crystal's directions and weights the slowest waves most.", "Cahill's model gives 0.93 W/(m K) at 300 K for the conductivity that its lattice would have as a glass, which is roughly the least that it could have.", "Slack's formula gives 15 W/(m K) at 300 K, for 2 atoms in the primitive cell and a Grüneisen parameter of 1.39, which is only guessed from Poisson's ratio, 0.23. No scattering of phonons was calculated."]}, "run_times": {"this_calculation": ["The learned potential PET-OMat, finite-difference Hessian to precondition DFT's relaxation, 2 runs (2 atoms): 1 s each on 4 vCPUs (AMD EPYC).", "VASP, optB88-vdW relaxation in a fixed cell for the elastic constants, 2 runs (2 atoms, 8×8×8 k-mesh, 1 step): 10 to 11 s each on 16 vCPUs.", "Together these used 5.7 vCPU-minutes."]}}